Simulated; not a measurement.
{"formula": "CdSnAs2", "space_group": "I-42d", "property": "the elastic constants, and the bulk, shear and Young's moduli, in a hybrid", "method": {"name": "small strains in a hybrid, starting from the crystal as relaxed in r²SCAN0", "program": "dft", "run_in": "r²SCAN0", "as_run": ["The DFT code strained the relaxed crystal in r²SCAN0. Its stresses are corrected for a coarse k-mesh by runs of r²SCAN. r²SCAN has next to no gap there, so that correction is rough. With unscreened exchange a metal's shear constants may be further off."], "in_general": "The crystal is strained slightly along each independent direction, in the hybrid that relaxed it and its own magnetic order. Each cell's atoms are relaxed on a coarse k-mesh, and r²SCAN's change of stress on a fine one corrects for that, except in a magnetic or correlated insulator, or where a strain nearly closes r²SCAN's gap. The moduli are Hill's means at 0 K. The DFT code relaxes the crystal and each strained cell's atoms, and gives the stresses. Our own scripts combine them and fit the constants.", "caveats": ["Those differ slightly, which adds to the error of any difference between the runs, and can by itself fail a check."]}, "caution": "Some of these results are doubtful; see the notes after them.", "structure": {"cell": {"a": 6.109, "c": 11.925}, "sites": [["Cd", "4a", 0, 0, 0], ["Sn", "4b", 0, 0, 0.5], ["As", "8d", 0.2567, 0.25, 0.125]], "relaxed_in": "r²SCAN0", "starting_structure": "a calculated one from the Materials Project"}, "values": {"bulk_modulus_in_GPa": 61, "shear_modulus_in_GPa": 29, "Young's_modulus_in_GPa": 76}, "notes_on_the_results": {"notes": ["The DFT code strained the relaxed crystal in r²SCAN0. Its stresses are corrected for a coarse k-mesh by runs of r²SCAN. r²SCAN has next to no gap there, so that correction is rough. With unscreened exchange a metal's shear constants may be further off.", "Elastic constants in GPa (atoms relaxed under strains of about 2%, x along a and y in the plane of a and b): C₁₁ = 86.9, C₁₂ = 47.3, C₁₃ = 48.5, C₃₃ = 84.3, C₄₄ = 40.2, C₆₆ = 38.2.", "A polycrystal, by Hill's mean: bulk modulus 60.7 GPa, shear modulus 29.4 GPa, Young's modulus 76.0 GPa, Poisson's ratio 0.29.", "With 147 k-points on the coarse mesh in place of 75, the bulk and shear moduli are 60.6 and 29.2 GPa, and single strains' stiffnesses move by up to 2%.", "Held at the hybrid's lattice and not its own, and with its atoms relaxed, r²SCAN gives a bulk modulus of 60.3 GPa and a shear modulus of 25.7 GPa."], "on_the_method": {"caveats": ["With 147 k-points on the coarse mesh in place of 75, the bulk and shear moduli are 60.6 and 29.2 GPa, and single strains' stiffnesses move by up to 2%."]}}, "run_times": {"this_calculation": ["r²SCAN relaxation in a fixed cell for the elastic constants, 5 runs (8 atoms, 11×11×11 k-mesh): from 70 s (3 steps) to 5.5 min (5 steps) on 16 vCPUs, summing to 15 min.", "r²SCAN0 relaxation in a fixed cell for the elastic constants, 4 runs (8 atoms, 75 k-points): from 36 s to 91 s (both of those: 3 steps) on 16 vCPUs, summing to 4.2 min.", "r²SCAN single point for the elastic constants, 8 runs (8 atoms): from 9 s (75 k-points) to 17 s (147 k-points) on 4 vCPUs (AMD EPYC), summing to 1.7 min.", "r²SCAN single point for the elastic constants, 4 runs (8 atoms, 11×11×11 k-mesh): 21 to 83 s each on 16 vCPUs, summing to 3.2 min.", "r²SCAN0 single point for the elastic constants, 4 runs (8 atoms, 147 k-points): 53 s to 2.1 min each on 16 vCPUs, summing to 5.1 min.", "Together these used 7.6 vCPU-hours."]}}